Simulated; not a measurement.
{"formula": "Tl2HgNp3O12", "space_group": "C2/m", "property": "orbital make-up of the electronic states", "method": {"name": "r²SCAN, with Löwdin's projections of the states", "program": "our DFT code", "known_error": "In our tests on 61 crystals, our DFT code and VASP agreed within 0.05 eV on a centre and 1 point on a share nine times in ten, but another choice of orbitals often changes a share by 10 to 60% of itself, and typically moves a centre by 0.1 eV, or by 0.3 for an early metal's d and 0.7 for a metal's p."}, "notes": ["Our DFT code projects the states on free atoms' orbitals, made orthogonal by Löwdin's method, and our own script averages over energy, so counts and shares are approximate.", "A shell's centre is the mean energy of the middle 80% of its filled states, over all its element's atoms, and its marks are the means around their 10% and 90% points. Its count includes its share of the bonds, so a formally empty shell has one too.", "What a shell has below the lowest energy that is counted, as in the 2s bands of N, O and F, is left out, so its count can be short.", "Energies are from the valence-band top, and states are counted down to −12 eV, or −17 for Tl 6s and Hg 5d. A shell may have gaps between its marks, so its centre is a mean and needn't be a level. Weight in a distant band can pull a mark far out, and the centre too.", "In reality the 5f states of Np are much changed by spin–orbit coupling and by correlation, which are left out, so their figures are only a rough guide.", "The shares of the highest filled and the lowest empty state are means over any states that are degenerate with them. Those within 0.3 eV can differ, since a flatter band nearby can outweigh that state.", "Most metals' empty p shells aren't projected on, so their neighbours' counts and shares take in part of that weight.", "The d shell of Np is wide enough to take in part of the neighbours' states, so its weight in the filled states can be too high.", "These states are calculated without spin–orbit coupling, which would split Hg 5d and Tl 6p.", "The remaining notes are on the crystal's structure and ground state.", "A partly filled 5f shell has several states in r²SCAN, and a calculation can end in one that is up to 0.1 eV per atom above the lowest, with another gap and another ranking of the magnetic orders. An order of the 5f electrons can distort a crystal far more here than it really does: in our tests it strained a cubic one by 3.5%.", "The ground state's moments on neptunium are the spins alone, without the orbital moments that spin–orbit coupling brings. The real moments on neptunium, and their order, may be quite different, or they may vanish.", "r²SCAN puts the filled 5f levels of neptunium too high and the empty ones too low, so the real gap may be much wider than r²SCAN's, as it was by 1.5 to 2 eV in our tests of three dioxides.", "With spin–orbit coupling a gap in r²SCAN is usually too narrow, so it needn't be nearer the real one than the gap without.", "r²SCAN can choose the wrong magnetic order, or give one to a crystal that really has none."], "caution": "The crystal's structure or ground state is in some doubt; see the notes after the results.", "values": {"filled_shells": {"Tl 6s": {"electrons_per_atom": 1.9, "centre_eV": -3.18, "lower_mark_eV": -4.9, "upper_mark_eV": -1.4}, "Tl 6p": {"electrons_per_atom": 0.4, "centre_eV": -2.9, "lower_mark_eV": -4.7, "upper_mark_eV": -1.0}, "Hg 5d": {"electrons_per_atom": 9.7, "centre_eV": -5.6, "lower_mark_eV": -6.5, "upper_mark_eV": -3.2}, "Np 6d": {"electrons_per_atom": 1.7, "centre_eV": -3.87, "lower_mark_eV": -5.0, "upper_mark_eV": -2.3}, "Np 5f": {"electrons_per_atom": 3.6, "centre_eV": -2.28, "lower_mark_eV": -3.8, "upper_mark_eV": -0.4}, "O 2p": {"electrons_per_atom": 4.5, "centre_eV": -2.66, "lower_mark_eV": -4.5, "upper_mark_eV": -0.9}}, "shares_within_0.3_eV_of_the_valence_band_top_percent": {"Np 5f": 99}, "shares_within_0.3_eV_of_the_conduction_band_bottom_percent": {"Np 5f": 99, "O 2p": 1}, "shares_of_the_highest_filled_state_percent": {"Np 5f": 99}, "shares_of_the_lowest_empty_state_percent": {"Np 5f": 99}, "other_spins_edge_below_the_valence_band_top_eV": 0.36, "other_spins_edge_above_the_conduction_band_bottom_eV": 0.01, "top_and_bottom_have_opposite_spins": true}, "structure": {"cell": {"a": 12.868, "b": 7.944, "c": 7.246, "beta": 119.32}, "sites": [["Tl", "4i", 0.3269, 0, 0.5344], ["Hg", "2a", 0, 0, 0], ["Np", "2c", 0, 0, 0.5], ["Np", "4e", 0.25, 0.25, 0], ["O", "4i", 0.083, 0, 0.3185], ["O", "4i", 0.2527, 0, 0.1102], ["O", "8j", 0.1179, 0.1842, 0.6842], ["O", "8j", 0.1378, 0.3025, 0.069]], "relaxed_in": "r²SCAN", "starting_structure": "a calculated one from the Alexandria database"}, "ground_state": {"method": "r²SCAN", "program": "our DFT code", "energy_above_hull_meV_per_atom": 54, "magnetic_order": "ferromagnetic", "kind_of_order_is_decided_in_this_method": false}, "notes_on_the_results": {"notes": ["The remaining notes are on the crystal's structure and ground state.", "The crystal's relaxation began in space group R-3m with 18 atoms in the primitive cell, and didn't keep that symmetry.", "The magnetic order is undecided, since the lowest states are too close to rank with confidence."]}, "run_times": {"this_property": ["Our DFT code, r²SCAN single point with density of states (18 atoms, 5×5×5 k-mesh, 9×9×9 k-mesh for the density of states, spin-polarised): 2.6 min on 16 vCPUs (Intel Xeon)."]}}